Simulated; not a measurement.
{"material": "amorphous SiO₂/largely crystalline HfO₂ with an oxide layer of 75% Al and 25% Hg", "family": "dipole layers between amorphous silica and largely crystalline hafnia", "design": {"dopant": "Al", "codopant": "Hg", "share": 25}, "added_cations_1e14_per_cm2": {"Al": 5.44, "Hg": 1.81}, "method": "Learned potentials made this structure. NEP89 quenched the two films, and PET-MAD relaxed them, and then, with every mass set to 25 u, melted the middle of the stack at 5000 K, held it at 3200 K for 4.5 ps, cooled it to 1400 K in 9 ps and then to 100 K, and relaxed it. r²SCAN at 500 eV (PAW, Γ point, dipole correction) then relaxed it for up to 12 steps, towards 0.12 eV/Å. Atoms tagged 0 stayed where the potentials put them, and those tagged 2 moved as one body. The undoped stacks' and crystalline oxides' values were calculated beforehand in the DFT code, with the same PAW files. A threshold shift is the vacuum step of a blank, which is the same stack with a layer of HfO₂, less this stack's.", "check_against_measurements": "This method missed its check: for six elements, differences between mean shifts were 0.32 V off, where 0.25 was allowed and predicting no change gives 0.44. That supports a large change's direction, and not its size. The other quantities are unchecked. Measured with Al alone, in other stacks: +40 mV for each 10¹⁴/cm² (Suarez-Segovia et al., IEEE Electron Device Letters), and +0.12 V for 0.56 nm of its oxide (Zheng et al., IEEE Transactions on Electron Devices, 2022). No measured shift was compared for Hg.", "limits": "There is no silicon channel, gate metal or fixed charge, and the layer was put at the interface by hand. The potentials have no explicit long-range electrostatics. PET-MAD's energies favour large dipoles more than r²SCAN's do, so it probably exaggerates differences between layers. The slab's free faces can set its gap. The melt's height is fixed by an assumed volume for each oxide, which the added thickness mostly repeats.", "note": "This is one small glass. Its step scatters from glass to glass by 0.6 to 1.2 V, depending on the layer, so only the mean of many is a prediction. A state's shares are as the DFT code divides it among the atoms, and another division would give other shares.", "zero_of_the_shifts": "The blank only adds HfO₂ to HfO₂, which should shift nothing, yet its vacuum step lies 0.26 ± 0.05 V from that of the stack with no layer, for an unknown cause. So the zero of these shifts is unsure by about that much, and those from the blank were mostly more negative than the measured ones.", "threshold_shift_of_all_cells_V": {"mean": -0.363, "standard_error": 0.088, "cells": 101, "mean_from_the_stack_with_no_layer": -0.082}, "r2SCAN": {"vacuum_step_hafnia_less_silica_eV": -1.648, "slab_gap_eV": 2.391, "highest_filled_state_shares": {"Si": 0.0, "O": 0.94, "Hf": 0.04, "Al": 0.01, "Hg": 0.0}, "lowest_empty_state_shares": {"Si": 0.03, "O": 0.45, "Hf": 0.01, "Al": 0.0, "Hg": 0.51}, "threshold_shift_V": 0.168, "largest_force_left_eV_per_angstrom": 0.56, "dopants": {"Al": {"effective_coordination_number": 3.97, "oxygen_bond_angstrom": 1.779, "share_of_its_oxygens_on_Si": 0.43, "share_of_its_oxygens_on_Hf": 0.61}, "Hg": {"effective_coordination_number": 2.82, "oxygen_bond_angstrom": 2.138, "share_of_its_oxygens_on_Si": 0.86, "share_of_its_oxygens_on_Hf": 0.43}}, "Si_O_Si_bridges": 42, "oxygens_on_one_Si": 13, "O_O_bonds": 0}, "structure_from_the_learned_potentials": {"cell_angstrom": [10.5, 10.5, 29.0], "elements": "Si O Si O O O O O O Si O O Si O O O Si O O O Si O O O Si O O O O O Si O Si Si Si Si Si Si O O O O O Si Si O O O Si O O Si O Si Si O O Si O Si O O O O Si O O O O O Si O O Hf O O O O O O O O Hf Hf O Hf O O Hf O O O O O O O O O Hf Hf Hf Hf Hf Hf Hf O Hf O O O O O Hf Hf Hf Hf O O O Hf O O O Hf O O O Hf O O O O O Hf Hf O O O O Hf O Hf O O O O O O O Al Al O O O Al Al Al O Al O Hg Hg O", "tags": "0010100110000100011111110000010100001110001101101101011001100100011011102112212211121121212121122212121112211112112122112222112222121221121212211111111111111111111", "positions_angstrom": [[4.132, 8.754, 6.114], [2.688, 8.373, 5.412], [8.593, 10.179, 13.032], [7.721, 10.191, 6.475], [8.456, 8.686, 12.482], [3.812, 10.216, 6.722], [1.936, 1.716, 6.233], [4.194, 2.852, 10.418], [4.009, 8.854, 12.415], [5.612, 3.394, 6.826], [0.353, 2.418, 8.322], [10.269, 0.332, 6.828], [8.254, 7.881, 8.65], [9.395, 2.823, 10.571], [8.756, 3.938, 8.085], [3.432, 5.638, 8.532], [9.342, 2.672, 8.916], [1.677, 2.371, 10.673], [0.598, 4.808, 12.093], [6.794, 2.343, 10.521], [3.292, 7.539, 11.804], [5.97, 4.804, 10.776], [7.971, 3.086, 12.813], [1.412, 6.097, 9.984], [0.407, 1.832, 6.784], [3.043, 1.366, 8.502], [9.001, 9.326, 8.632], [4.945, 4.82, 6.403], [0.233, 7.231, 5.734], [1.816, 7.212, 12.329], [9.237, 6.753, 6.172], [3.329, 7.86, 10.166], [8.638, 3.799, 6.458], [2.546, 6.866, 9.157], [3.883, 5.871, 6.977], [1.753, 7.31, 6.26], [0.765, 6.271, 11.469], [4.885, 5.337, 14.821], [3.402, 0.414, 10.979], [9.83, 2.774, 5.957], [2.514, 5.866, 6.082], [5.71, 3.415, 8.43], [0.564, 2.392, 13.368], [0.067, 1.35, 14.503], [7.04, 8.724, 6.256], [4.124, 6.172, 11.977], [9.986, 10.497, 13.793], [8.46, 1.379, 8.438], [5.648, 3.389, 10.042], [8.446, 0.674, 11.718], [4.424, 7.41, 7.002], [8.368, 7.269, 11.682], [5.634, 8.903, 5.452], [5.701, 5.858, 11.984], [8.064, 2.22, 11.506], [9.16, 6.843, 7.795], [8.917, 5.226, 5.744], [3.031, 1.759, 10.109], [7.848, 7.44, 10.096], [3.354, 1.25, 6.934], [6.888, 8.104, 7.778], [9.972, 7.163, 11.296], [7.098, 3.296, 6.161], [4.581, 2.198, 6.422], [8.854, 0.055, 7.588], [2.191, 10.401, 13.408], [4.75, 0.72, 13.273], [1.863, 7.658, 7.879], [8.199, 5.799, 12.326], [6.432, 7.311, 11.957], [3.535, 10.459, 12.558], [8.114, 7.74, 5.51], [9.0, 1.547, 23.533], [1.218, 1.402, 18.312], [5.302, 2.368, 19.132], [6.191, 1.544, 23.584], [9.001, 5.049, 23.531], [1.471, 8.636, 15.954], [1.261, 3.296, 21.772], [3.756, 8.545, 23.534], [7.843, 10.385, 17.942], [0.38, 4.736, 16.478], [1.15, 5.178, 18.332], [10.295, 10.294, 23.16], [0.094, 1.496, 20.026], [3.887, 10.162, 19.457], [3.751, 1.552, 23.529], [4.686, 7.72, 17.583], [7.628, 1.546, 22.061], [2.458, 6.654, 17.899], [3.792, 6.795, 21.575], [5.401, 10.485, 18.26], [9.007, 8.548, 23.534], [4.96, 5.096, 18.879], [2.585, 8.511, 19.83], [3.748, 5.049, 23.535], [6.19, 5.045, 23.585], [3.786, 3.303, 21.575], [6.509, 8.708, 18.12], [5.045, 6.796, 23.16], [5.735, 0.21, 14.968], [2.38, 5.047, 22.059], [3.752, 3.426, 19.461], [8.781, 6.518, 19.46], [6.704, 1.651, 17.99], [6.511, 3.296, 21.771], [10.298, 6.796, 23.156], [10.087, 4.692, 19.479], [7.485, 3.651, 17.651], [7.305, 6.684, 18.016], [8.021, 1.711, 19.841], [9.037, 3.295, 21.577], [3.966, 6.869, 19.326], [1.407, 8.478, 17.848], [7.628, 5.046, 22.06], [9.111, 3.631, 16.375], [9.04, 10.294, 21.576], [0.941, 5.047, 23.582], [7.634, 5.052, 20.049], [9.107, 10.441, 19.486], [0.941, 1.545, 23.588], [6.197, 8.548, 23.586], [6.514, 10.295, 21.768], [5.04, 3.296, 23.158], [5.235, 8.466, 19.812], [9.346, 2.062, 15.301], [6.516, 6.797, 21.774], [5.048, 10.294, 23.159], [1.264, 10.296, 21.772], [3.791, 10.293, 21.577], [3.719, 4.3, 14.367], [9.041, 6.798, 21.574], [6.099, 1.706, 16.131], [2.383, 8.547, 22.06], [2.377, 1.547, 22.061], [2.773, 1.495, 19.892], [2.567, 5.143, 19.965], [1.267, 6.798, 21.766], [1.196, 0.97, 15.671], [10.291, 3.295, 23.16], [10.482, 7.03, 18.422], [7.633, 8.546, 22.062], [0.948, 8.545, 23.583], [0.114, 10.011, 18.322], [4.39, 6.869, 14.785], [9.971, 2.524, 17.97], [8.372, 4.861, 15.089], [7.379, 0.002, 13.998], [5.976, 5.122, 13.488], [4.646, 8.16, 15.888], [6.398, 5.108, 17.753], [8.115, 8.552, 19.816], [2.564, 10.315, 17.94], [3.899, 9.696, 15.419], [2.165, 10.017, 15.13], [0.635, 3.115, 11.806], [7.791, 4.656, 13.522], [6.25, 8.953, 16.05], [9.472, 2.96, 19.749], [5.629, 5.026, 16.185], [1.951, 4.527, 15.201], [5.842, 9.111, 10.716], [2.21, 3.297, 18.103]]}, "structure_after_r2SCAN": {"cell_angstrom": [10.5, 10.5, 29.0], "elements": "Si O Si O O O O O O Si O O Si O O O Si O O O Si O O O Si O O O O O Si O Si Si Si Si Si Si O O O O O Si Si O O O Si O O Si O Si Si O O Si O Si O O O O Si O O O O O Si O O Hf O O O O O O O O Hf Hf O Hf O O Hf O O O O O O O O O Hf Hf Hf Hf Hf Hf Hf O Hf O O O O O Hf Hf Hf Hf O O O Hf O O O Hf O O O Hf O O O O O Hf Hf O O O O Hf O Hf O O O O O O O Al Al O O O Al Al Al O Al O Hg Hg O", "tags": "0010100110000100011111110000010100001110001101101101011001100100011011102112212211121121212121122212121112211112112122112222112222121221121212211111111111111111111", "positions_angstrom": [[4.132, 8.754, 6.114], [2.688, 8.373, 5.412], [8.615, 10.104, 13.035], [7.721, 10.191, 6.475], [8.451, 8.608, 12.462], [3.812, 10.216, 6.722], [1.936, 1.716, 6.233], [4.189, 2.76, 10.448], [3.692, 8.784, 12.54], [5.612, 3.394, 6.826], [0.353, 2.418, 8.322], [10.269, 0.332, 6.828], [8.254, 7.881, 8.65], [9.364, 2.76, 10.581], [8.756, 3.938, 8.085], [3.432, 5.638, 8.532], [9.342, 2.672, 8.916], [1.634, 2.362, 10.642], [0.479, 4.738, 12.032], [6.769, 2.286, 10.503], [3.155, 7.458, 11.81], [5.908, 4.756, 10.783], [7.876, 3.024, 12.802], [1.409, 6.052, 9.955], [0.407, 1.832, 6.784], [3.043, 1.366, 8.502], [9.001, 9.326, 8.632], [4.945, 4.82, 6.403], [0.233, 7.231, 5.734], [1.7, 7.084, 12.339], [9.237, 6.753, 6.172], [3.253, 7.851, 10.21], [8.638, 3.799, 6.458], [2.546, 6.866, 9.157], [3.883, 5.871, 6.977], [1.753, 7.31, 6.26], [0.694, 6.184, 11.406], [4.792, 5.304, 14.823], [3.246, 0.361, 10.974], [9.83, 2.774, 5.957], [2.514, 5.866, 6.082], [5.71, 3.415, 8.43], [0.426, 2.335, 13.322], [-0.042, 1.344, 14.503], [7.04, 8.724, 6.256], [4.07, 6.153, 11.984], [9.967, 10.418, 13.836], [8.46, 1.379, 8.438], [5.616, 3.342, 10.032], [8.406, 0.616, 11.743], [4.424, 7.41, 7.002], [8.339, 7.18, 11.616], [5.634, 8.903, 5.452], [5.632, 5.808, 11.984], [8.026, 2.169, 11.496], [9.16, 6.843, 7.795], [8.917, 5.226, 5.744], [2.983, 1.726, 10.101], [7.775, 7.446, 10.078], [3.354, 1.25, 6.934], [6.888, 8.104, 7.778], [9.915, 7.089, 11.188], [7.098, 3.296, 6.161], [4.581, 2.198, 6.422], [8.854, 0.055, 7.588], [2.183, 10.624, 13.51], [4.849, 0.454, 13.072], [1.863, 7.658, 7.879], [8.144, 5.707, 12.247], [6.409, 7.25, 11.974], [3.381, 10.417, 12.526], [8.114, 7.74, 5.51], [8.736, 1.506, 23.46], [1.008, 1.365, 18.25], [5.056, 2.402, 18.967], [5.927, 1.504, 23.51], [8.737, 5.008, 23.457], [1.352, 8.668, 15.874], [0.997, 3.255, 21.698], [3.492, 8.504, 23.461], [7.653, 10.342, 17.892], [0.226, 4.624, 16.41], [0.924, 5.155, 18.272], [10.031, 10.253, 23.086], [-0.128, 1.474, 19.978], [3.658, 10.12, 19.386], [3.487, 1.511, 23.456], [4.438, 7.776, 17.562], [7.364, 1.505, 21.987], [2.247, 6.607, 17.804], [3.528, 6.754, 21.501], [5.221, 10.475, 18.251], [8.743, 8.506, 23.46], [4.723, 5.088, 18.866], [2.338, 8.481, 19.733], [3.484, 5.008, 23.461], [5.926, 5.004, 23.511], [3.522, 3.262, 21.501], [6.322, 8.679, 18.145], [4.781, 6.755, 23.087], [5.698, 0.102, 15.011], [2.116, 5.006, 21.985], [3.506, 3.402, 19.407], [8.565, 6.472, 19.396], [6.53, 1.63, 17.979], [6.247, 3.255, 21.697], [10.034, 6.755, 23.082], [9.834, 4.64, 19.386], [7.302, 3.611, 17.622], [7.084, 6.674, 17.973], [7.784, 1.674, 19.777], [8.773, 3.254, 21.503], [3.728, 6.836, 19.282], [1.213, 8.433, 17.764], [7.364, 5.005, 21.986], [8.921, 3.58, 16.343], [8.776, 10.254, 21.503], [0.677, 5.006, 23.508], [7.363, 5.026, 19.944], [8.914, 10.413, 19.431], [0.677, 1.504, 23.514], [5.933, 8.506, 23.512], [6.25, 10.254, 21.694], [4.776, 3.255, 23.084], [5.012, 8.428, 19.793], [9.188, 2.024, 15.228], [6.252, 6.756, 21.7], [4.784, 10.253, 23.085], [1.0, 10.256, 21.698], [3.527, 10.252, 21.504], [3.619, 4.272, 14.362], [8.777, 6.756, 21.5], [6.052, 1.64, 16.058], [2.119, 8.506, 21.987], [2.113, 1.506, 21.987], [2.554, 1.445, 19.812], [2.304, 5.12, 19.887], [1.003, 6.757, 21.692], [1.056, 1.017, 15.713], [10.027, 3.254, 23.087], [10.271, 6.987, 18.34], [7.368, 8.505, 21.988], [0.684, 8.504, 23.51], [-0.061, 9.952, 18.304], [4.319, 6.846, 14.737], [9.729, 2.424, 17.91], [8.293, 4.834, 15.027], [7.331, -0.159, 13.964], [5.896, 5.083, 13.489], [4.494, 8.123, 15.862], [6.218, 5.062, 17.82], [7.895, 8.517, 19.752], [2.383, 10.293, 17.824], [3.83, 9.713, 15.395], [2.095, 10.099, 15.2], [0.58, 3.061, 11.769], [7.701, 4.609, 13.476], [6.126, 8.884, 16.032], [9.239, 2.917, 19.688], [5.481, 5.001, 16.214], [1.858, 4.419, 15.225], [5.97, 9.294, 11.945], [1.979, 3.261, 18.046]]}, "run_times": ["melt and quench of 2 cells with the learned potential PET-MAD, 64 runs (163 atoms): 2,232 to 5,127 s each on 4 vCPUs (AMD EPYC, Intel Xeon).", "r²SCAN relaxation, 123 runs (163 atoms): 96 to 1,731 s each on 16 vCPUs (AMD EPYC, Intel Xeon).", "HSE06 single point, 3 runs (163 atoms): 412 to 767 s each on 16 vCPUs (AMD EPYC, Intel Xeon)."]}